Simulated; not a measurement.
{"formula": "MnSbO2At", "space_group": "P2_1/m", "property": "magnetocrystalline anisotropy and orbital moments", "method": {"name": "r²SCAN with spin–orbit coupling, in the projected form, by second variation", "program": "dft", "known_error": "On insulators with first-row d³ or high-spin d⁵ ions in our tests, it missed the measured anisotropy by up to 0.35 meV per magnetic atom. On eight of those in the DFT code, second variation missed by up to 0.13 meV, which was half of that crystal's measured value, and gave the wrong sign for one with a tiny anisotropy. r²SCAN has no unique form for spins that can tilt. On 60 random magnets with small cells, in the DFT code but with older PAW data and coarser k-meshes, the spin–orbit part in its multicollinear form, which we trust less, differed from the projected form's by a median of 21%, and had the other sign for 6. In the projected form, second variation came within 10% of self-consistent runs for 56 of the 58 of those that had both."}, "notes": ["These values belong to the calculated collinear order, which may well not be the real one, and another order would have others.", "In the calculated order, spins are opposed in half of the Mn–Mn pairs at 3.05 Å and in all at 4.10 Å. The real crystal's pattern can be another.", "With so heavy an element, second variation can be a third off a self-consistent result.", "The anisotropy is for 0 K, and includes the dipolar energy. We haven't tested the orbital moments against measurements.", "An element's sites are numbered as they come in the structure.", "The remaining notes are on the crystal's structure and ground state.", "Nearly all the compounds of At from which the hull is built are copies of like elements' compounds, so a missing competing phase is likelier than usual.", "Spin–orbit coupling, left out unless a result names it, is strong in At. In our r²SCAN tests it raised four astatides' formation energies by 0.2 eV per At atom, lowered KAtF₄'s by as much, and narrowed the astatides' gaps by up to 0.9 eV.", "Without a U, the gap in r²SCAN+rVV10 of a compound with moments on an open d shell can be several times too narrow.", "With spin–orbit coupling a gap in r²SCAN+rVV10 is usually too narrow, so it needn't be nearer the real one than the gap without.", "r²SCAN+rVV10 can choose the wrong magnetic order, or give one to a crystal that really has none."], "caution": "The crystal's structure or ground state is in some doubt; see the notes after the results.", "values": {"anisotropy_constant_MJ_per_m3": 0.17, "anisotropy_energy_meV_per_magnetic_atom": 0.12, "easy_axis": "[4 1 −1]", "hard_axis": "[0.31 −0.08 1]", "direction_is_clear_of_the_known_error": false, "orbital_moments_μB": {"spins along [4 1 −1]": {"Mn": 0.033, "At": 0.008}, "spins along [−0.07 1 0.04]": {"Mn": 0.031, "At": 0.01}}}, "structure": {"cell": {"a": 7.191, "b": 4.099, "c": 7.353, "beta": 92.3}, "sites": [["Mn", "2e", 0.132, 0.25, 0.0885], ["Sb", "2e", 0.6183, 0.25, 0.1595], ["O", "2e", 0.4021, 0.25, 0.9558], ["O", "2e", 0.8502, 0.25, 0.0096], ["At", "2e", 0.236, 0.25, 0.4513]], "relaxed_in": "r²SCAN+rVV10", "starting_structure": "a guess, made by putting other elements into another crystal's structure, with its cell estimated from like compounds, by learned potentials and a fit to DFT's volumes"}, "ground_state": {"method": "r²SCAN+rVV10", "program": "dft", "energy_above_hull_meV_per_atom": 97, "magnetic_order": "antiferromagnetic"}, "notes_on_the_results": {"notes": ["Spin–orbit coupling is added to the collinear state by second variation. In r²SCAN the spin moments within atomic spheres are Mn ±4.05, O2 ±0.04 μB. Without spin–orbit coupling, and on a rough k-mesh, the gap is about 1.7 eV.", "The easiest direction comes out as [4 1 −1]. Spins along [−0.07 1 0.04] cost 0.118 meV per magnetic atom more, and along [0.31 −0.08 1], the hardest, 2.578. The barrier between the first two is K = 0.174 MJ/m³, to within about 0.008 from the k-points and their smearing. In our tests on insulators semilocal functionals have missed by as much as this K, so which direction is easiest is in some doubt. The order has less symmetry than the crystal, and these directions are for one of its domains.", "In meV per magnetic atom, the energy along [−0.07 1 0.04] less that along [4 1 −1] is made of +0.053 from spin–orbit coupling in second variation and +0.064 from the dipolar fields between the atoms (without a sample's shape). Half the change in each element's spin–orbit energy is Mn −0.004, Sb +0.002, O +0.003, At +0.075. That splits what two elements cause together equally between them, and would add up to the first part if second order were exact. Here the shares add up to +0.077, which is far from it, so they are at best a rough guide to which element causes the anisotropy.", "Orbital moments are means over a site's atoms, projected on orthogonalised (Löwdin) atomic orbitals, in second variation, and positive where parallel to the atom's spin.", "The dipolar part is summed over the spin density of the run without spin–orbit coupling. It leaves out each atom's field on itself, taking an atom to be all the points that lie nearest to it.", "In its projected form, r²SCAN sees the spin density only along the direction that is being tested, so a tilt of the spins away from that direction has no exchange field.", "The finest k-mesh has 216 points, with a smearing of 0.05 eV. The directions are compared by their free energies at that smearing. The PAW data and the cutoff, of 594 eV, are the defaults of the DFT code.", "The remaining notes are on the crystal's structure and ground state.", "In its magnetic order, a distortion strains the crystal by up to 0.4% and shifts atoms by up to 0.03 Å, which is averaged out in the structure that is given.", "The ground state's band edges weren't searched for again with spin–orbit coupling, so its gap with that may be too wide."]}, "run_times": {"this_property": ["r²SCAN single point (20 atoms, 3×3×3 k-mesh, spin-polarised): 30 s on 8 vCPUs (Intel Xeon).", "NumPy and SciPy, dipolar sum over the spin density: 18 s on 8 vCPUs (Intel Xeon).", "r²SCAN single point with force-theorem magnetic anisotropy, continued from the converged state (20 atoms, 3×3×3 k-mesh, 6×6×6 k-mesh for the non-self-consistent bands, spin-polarised): 7.7 min on 8 vCPUs (Intel Xeon).", "Together these used 68 vCPU-minutes."]}}